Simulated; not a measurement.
{"formula": "Cu11Sb3", "space_group": "Amm2", "property": "plasma frequency and Fermi velocity", "method": {"name": "r²SCAN", "program": "The DFT code and BoltzTraP2 26.3.1", "known_error": "In our tests on 28 metals, its plasma frequencies missed the measured ones by 13% in the median and were mostly too high, most of all in the magnets Fe and FeSn, at 1.7 and 2.6 times the measured."}, "notes": ["BoltzTraP2 interpolated the bands from 460 irreducible k-points. The sums over the Fermi surface are at 300 K, without spin–orbit coupling. The plasma frequency is Drude's, unscreened. All electrons are taken to have one mean free path λ, which isn't calculated. Correlations that make electrons heavier are left out."], "structure": {"cell": {"a": 4.24, "b": 19.103, "c": 4.833}, "sites": [["Cu", "2a", 0, 0, 0], ["Cu", "4d", 0, 0.0738, 0.4439], ["Cu", "4d", 0, 0.2137, 0.4561], ["Cu", "4e", 0.5, 0.0729, 0.1441], ["Cu", "4e", 0.5, 0.1473, 0.594], ["Cu", "4e", 0.5, 0.2206, 0.1479], ["Sb", "2b", 0.5, 0, 0.6304], ["Sb", "4d", 0, 0.1467, 0.955]], "relaxed_in": "r²SCAN", "starting_structure": "a calculated one from the Materials Project"}, "values": {"plasma_frequency_eV": 4.59, "rms_fermi_velocity_1e5_m_per_s": 7.21, "resistivity_times_mean_free_path_1e-16_ohm_m2": 17.8, "lowest_plasma_frequency_eV": 3.64, "highest_plasma_frequency_eV": 5.69, "resistivity_times_mean_free_path_along_best_axis_1e-16_ohm_m2": 13.0, "resistivity_times_mean_free_path_along_worst_axis_1e-16_ohm_m2": 24.3}, "ground_state": {"method": "r²SCAN", "program": "dft", "energy_above_hull_meV_per_atom": 86, "magnetic_order": "none"}, "notes_on_the_results": {"notes": ["The plasma frequency is 5.69 eV along a, 4.20 along c and 3.64 along b, with a root mean square of 4.59. On their own k-mesh, these sums have 0.22 states per eV and atom at the Fermi level.", "The resistivity times λ is 13.0 × 10⁻¹⁶ Ω m² along a, 19.8 along c and 24.3 along b, with a harmonic mean of 17.8."]}, "run_times": {"this_property": ["r²SCAN single point with band energies, 5 runs (14 atoms, 280 k-points): from 20 s (bands at 70 k-points) to 56 s (bands at 460 k-points) on 16 vCPUs (AMD EPYC), summing to 3.4 min.", "BoltzTraP2, band interpolation and Boltzmann transport, 3 runs (14 atoms): from 9 s (7 bands, 194 irreducible k-points) to 11 s (7 bands, 460 irreducible k-points) on 4 vCPUs (Intel Xeon), summing to 30 s.", "Together these used 56 vCPU-minutes."]}}